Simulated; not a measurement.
{"formula": "Ba2Sr3Al5Sn", "space_group": "P-6m2", "property": "plasma frequency and Fermi velocity", "method": {"name": "r²SCAN", "program": "The DFT code and BoltzTraP2 26.3.1", "known_error": "In our tests on 28 metals, its plasma frequencies missed the measured ones by 13% in the median and were mostly too high, most of all in the magnets Fe and FeSn, at 1.7 and 2.6 times the measured."}, "notes": ["BoltzTraP2 interpolated the bands from 364 irreducible k-points. The sums over the Fermi surface are at 300 K, without spin–orbit coupling. The plasma frequency is Drude's, unscreened. All electrons are taken to have one mean free path λ, which isn't calculated. Correlations that make electrons heavier are left out."], "structure": {"cell": {"a": 5.918, "c": 10.968}, "sites": [["Ba", "2g", 0, 0, 0.1972], ["Sr", "1c", "1/3", "2/3", 0], ["Sr", "2i", "2/3", "1/3", 0.3291], ["Al", "2h", "1/3", "2/3", 0.3163], ["Al", "3k", 0.1583, 0.8417, 0.5], ["Sn", "1e", "2/3", "1/3", 0]], "relaxed_in": "r²SCAN", "starting_structure": "a calculated one from the Open Quantum Materials Database"}, "values": {"plasma_frequency_eV": 2.13, "rms_fermi_velocity_1e5_m_per_s": 4.66, "resistivity_times_mean_free_path_1e-16_ohm_m2": 53.5, "lowest_plasma_frequency_eV": 1.58, "highest_plasma_frequency_eV": 2.36, "resistivity_times_mean_free_path_along_best_axis_1e-16_ohm_m2": 43.5, "resistivity_times_mean_free_path_along_worst_axis_1e-16_ohm_m2": 98.6}, "ground_state": {"method": "r²SCAN", "program": "dft", "energy_above_hull_meV_per_atom": 0, "magnetic_order": "none"}, "notes_on_the_results": {"notes": ["The plasma frequency is 2.36 eV in the ab plane and 1.58 along c, with a root mean square of 2.13. On their own k-mesh, these sums have 0.24 states per eV and atom at the Fermi level.", "The resistivity times λ is 43.5 × 10⁻¹⁶ Ω m² in the ab plane and 98.6 along c, with a harmonic mean of 53.5."]}, "run_times": {"this_property": ["r²SCAN single point with band energies (11 atoms, 196 k-points, bands at 30 k-points): 20 s on 4 vCPUs (AMD EPYC).", "r²SCAN single point with band energies, 6 runs (11 atoms, 196 k-points): from 11 s (bands at 150 k-points) to 25 s (bands at 320 k-points) on 16 vCPUs (AMD EPYC), summing to 1.9 min.", "BoltzTraP2, band interpolation and Boltzmann transport, 4 runs (11 atoms, 5 bands): from 2 s (150 irreducible k-points) to 4 s (364 irreducible k-points) on 4 vCPUs (AMD EPYC), summing to 12 s.", "Together these used 32 vCPU-minutes."]}}